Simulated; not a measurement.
{"property": "hyperfine couplings of a paramagnetic defect, as ESR and ENDOR would see them", "host": "rutile GeO₂", "formula": "GeO2", "defect": "Tc on a site of Ge", "symbol": "Tc_Ge", "charge": 0, "spin_S": "3/2", "method": "Every coupling is calculated by DFT, and not measured, in the plane-wave PAW program VASP 6.6.1 (a patched build), with the tensors as in Szász, Hornos, Marsman and Gali (Phys. Rev. B 88, 075202). Each is under its method's name: the screened hybrid HSE06; DD-PBE0, an unscreened hybrid with a share of 1/ε∞ = 0.249 of exact exchange (with ε∞ from r²SCAN in our DFT code); the meta-GGA r²SCAN; or the GGA PBEsol. With less exact exchange a trapped carrier tends to spread further. The cell has 144 sites, on r²SCAN's lattice from our DFT code, with the Γ point alone, a cutoff of 400 eV and the PAW files Ge_d_GW, O and Tc_sv_GW. The starting structure and the spin came from an earlier search over sites, shapes and spins, in r²SCAN and HSE06 in our DFT code. HSE06 relaxed it at that spin, aiming at forces under 0.05 eV/Å. Each method was then made self-consistent at that one structure and spin, from HSE06's orbitals. The contact term includes VASP's perturbative term for the core's polarisation at O and Tc, which VASP finds with a GGA's potential in every method. It leaves out the frozen core's polarisation at Ge. No zero-field splitting is given, since this method can't give one for spins on heavier atoms or on separate anions. The calculation is scalar-relativistic, with no spin–orbit coupling, and so has no g shift and no orbital term. It has no vibrations either. Nuclear spins, moments and abundances are from EasySpin's table, after Stone (IAEA INDC(NDS)-0658 and 0650).", "lab_check": "For transition-metal guests' own nuclei, the method missed its check against 28 measured couplings: HSE06's median error in a coupling's size was 39%, with 8 within 30%. DD-PBE0's was 39%, r²SCAN's 51% and PBEsol's 48%. Even the 16 d³ and d⁵ ions of V to Fe, which have little orbital moment, were all too small in size in HSE06, by 30 to 57%. The 5 d⁷ and d⁸ ions of Co, Ni and Cu, whose orbital term is left out, were all too large, by 15 to 216%. For nuclei other than transition-metal guests' own, the method passed its check against 73 measured couplings of 45 centres: HSE06's median error in a coupling's size was 7%, with 65 within 30%. DD-PBE0's was 7%, r²SCAN's 10% and PBEsol's 19%. HSE06's median error in 16 measured quadrupole couplings' sizes was 8%, and 58 of 71 centres had the point group of their source's model. Signs weren't checked, and many of the measured values were read from abstracts or from others' tables. Another 8 measured centres have no finished calculation.", "known_error": "In tests in HSE06 on a few centres, the largest coupling of the atom with the most spin changed by up to 7% in a cell twice as large (5 centres, in SiC, AlN, Si₃N₄ and HfO₂), by up to 3% with a higher cutoff and finer grids (9 centres), and by under 1% when relaxed further (10). In the first two of those tests, weaker couplings changed by up to 11% and 6%. All of those were at the Γ point. For five more centres in smaller cells of InGaZnO₄, In₂O₃ and ZnO, three of them at a mean-value point, the higher cutoff and finer grids changed none by over 4%. In narrower gaps the spin reaches further, and the errors are larger: for Se⁺ in Si, in PBEsol, 512 sites on a mesh changed the nearest Si's coupling by about 20%, and a weaker one by over a factor of two. Each PAW file was tested on a few small radicals or free ions, against all-electron X2C in PySCF in the same functional, with the coupling's operator by our own code. Each isotope below has VASP's error in a for the worst test with s-like spin, and for the worst with pure p or d spin, whose a comes from polarisation alone, where there was such a test. Those errors are percentages of the all-electron HSE06 value, and a positive one lies on the side away from zero. With p or d spin, much of r²SCAN's and PBEsol's difference from HSE06 in a is this error in the core's treatment, so b and the atoms' spins compare the functionals more fairly. The field gradients weren't tested in that way. Quadrupole couplings of B, Zn, Ga, Ge and In may be somewhat off. Searching 47 defects again, with three times the random moves, found a state that was over 0.1 eV lower at 5 of their 154 stable charges (3%), all in oxides.", "definitions": "Couplings are for H = S·A·I, with the state's whole spin S, and include the sign of the isotope's magnetic moment. The isotropic part a is the contact term. The axial part b is half of the dipolar principal value of largest size, so an axial tensor has a + 2b along its axis and a − b across it. At g = 2, 28.0 MHz splits a line by 1 mT. Vzz is the electric field gradient's principal value of largest size, and η is |Vxx − Vyy|/|Vzz|. In the methods other than HSE06, b and Vzz are from the principal values whose axes lie nearest to HSE06's. An atom's spin is the net spin, in electrons, of all the space that is nearer to it than to any other atom, so a vacancy's is shared among its neighbours. The parts by angular momentum are those within its PAW sphere, which misses much of a diffuse orbital and can take in some of a neighbour's. Places are in Å from the defect's middle. They and the axes are in the Cartesian frame of the primitive cell below. A small v is a vacancy.", "notes": ["Spin lies in the d shell of Tc. Except in high-spin d⁵ and octahedral d³, the missing orbital term can change its couplings by up to a factor of three, or even their sign."], "structure_in_HSE06": {"in_words": "One Tc lies on a 6-fold site of Ge, with 6 O at 1.97 to 1.98 Å.", "atoms_as_element_x_y_z_spin": ["Tc 0.00 0.00 0.00 2.38", "O 0.88 0.88 1.53 0.09", "O -0.88 -0.88 1.53 0.09", "O -0.88 -0.88 -1.53 0.09", "O 0.88 0.88 -1.53 0.09", "O 1.40 -1.40 0.00 0.07", "O -1.40 1.40 0.00 0.07"]}, "spin_on_all_atoms_by_element": {"HSE06": {"Ge": 0.05, "O": 0.57, "Tc": 2.38}, "DD-PBE0": {"Ge": 0.05, "O": 0.57, "Tc": 2.38}, "r²SCAN": {"Ge": 0.06, "O": 0.63, "Tc": 2.31}, "PBEsol": {"Ge": 0.07, "O": 0.73, "Tc": 2.19}}, "isotopes": {"⁹⁹Tc": {"I": "9/2", "γ/2π_MHz/T": 9.629, "Q_barn": -0.129, "natural_abundance_percent": 0.0, "tests_on_radicals": {"with pure d spin": {"all_electron_a_in_HSE06_MHz": -621, "VASP's_error_percent": {"HSE06": 1, "r²SCAN": 2, "PBEsol": 0}}}}, "⁷³Ge": {"I": "9/2", "γ/2π_MHz/T": -1.49, "Q_barn": -0.19, "natural_abundance_percent": 7.73, "tests_on_radicals": {"with s-like spin": {"all_electron_a_in_HSE06_MHz": -209, "VASP's_error_percent": {"HSE06": -3, "r²SCAN": -4, "PBEsol": 0}}, "with pure p spin": {"all_electron_a_in_HSE06_MHz": -60.2, "VASP's_error_percent": {"HSE06": -12, "r²SCAN": -18, "PBEsol": 1}}, "VASP's_error_in_b_in_HSE06_percent": -1}}, "¹⁷O": {"I": "5/2", "γ/2π_MHz/T": -5.774, "Q_barn": -0.0256, "natural_abundance_percent": 0.038, "tests_on_radicals": {"with s-like spin": {"all_electron_a_in_HSE06_MHz": -275, "VASP's_error_percent": {"HSE06": 3, "r²SCAN": 15, "PBEsol": 6}}, "with pure p spin": {"all_electron_a_in_HSE06_MHz": -58.8, "VASP's_error_percent": {"HSE06": 5, "r²SCAN": 69, "PBEsol": 19}}, "VASP's_error_in_b_in_HSE06_percent": 2}}}, "about_the_shells": "No symmetry was imposed on the runs. The approximate point group has those of the crystal's operations that keep the nearby atoms within 0.07 Å (0.2 Å in a flexible network, if its bonds match), and the main spins and their couplings within 15%, in HSE06 or on a mesh if one was run. Spins and tensors are averaged over it, since the supercell and its k-point often have less symmetry than the defect. Where they split like nuclei by more than that, the group found is too low. A shell is the nuclei of one element that lie about as far from the defect's middle and whose principal values match within about 5% of the largest, by symmetry or by chance. Its values are their mean, and its place, neighbours and axis are those of one of them. Only the defect's own atoms, those with the most spin and the most strongly coupled are given, and none that lies nearly as close to the defect's image in the next cell. The values are for one frozen structure, whose spin can be gathered on fewer atoms than ESR finds. A real centre that hops or tunnels between like distortions shows their average, and one on another of the host's sites may differ.", "approximate_point_group": "D2h", "shells": [{"nucleus": "⁹⁹Tc", "count": 1, "role": "the defect's own and the one with the most spin in HSE06", "place_Å": "0.00 0.00 0.00", "neighbours": "6 O at 1.97 to 1.98 Å", "spin_on_each_atom": {"HSE06": 2.379, "DD-PBE0": 2.379, "r²SCAN": 2.315, "PBEsol": 2.194}, "spin_in_its_sphere_in_HSE06": {"s": 0.011, "p": 0.008, "d": 2.287, "f": 0.002}, "isotropic_a_MHz": {"HSE06": -326, "DD-PBE0": -339, "r²SCAN": -324, "PBEsol": -210}, "core's_part_of_a_in_HSE06_MHz": -78.5, "axial_b_MHz": {"HSE06": -5.63, "DD-PBE0": -5.65, "r²SCAN": -4.87, "PBEsol": -6.13}, "principal_values_in_HSE06_MHz": [-337, -325, -316], "quadrupole_coupling_eQVzz/h_MHz": {"HSE06": -16.1, "DD-PBE0": -16.1, "r²SCAN": -16.0, "PBEsol": -15.8}, "η_in_HSE06": 0.61}, {"nucleus": "⁷³Ge", "count": 2, "place_Å": "0.00 0.00 2.92", "from_the_nearest_atom_with_the_most_spin_Å": 2.92, "neighbours": "6 O at 1.86 to 1.92 Å", "spin_on_each_atom": {"HSE06": 0.01, "DD-PBE0": 0.01, "r²SCAN": 0.011, "PBEsol": 0.014}, "spin_in_its_sphere_in_HSE06": {"s": 0.009, "p": 0.004}, "isotropic_a_MHz": {"HSE06": -10.1, "DD-PBE0": -10.1, "r²SCAN": -11.6, "PBEsol": -13.2}, "axial_b_MHz": {"HSE06": -0.26, "DD-PBE0": -0.26, "r²SCAN": -0.25, "PBEsol": -0.27}, "principal_values_in_HSE06_MHz": [-10.6, -9.89, -9.86], "axis_of_b_in_HSE06": "0.00 0.00 1.00", "quadrupole_coupling_eQVzz/h_MHz": {"HSE06": -21.1, "DD-PBE0": -21.1, "r²SCAN": -19.6, "PBEsol": -18.9}, "η_in_HSE06": 0.67}, {"nucleus": "¹⁷O", "count": 4, "place_Å": "-0.88 -0.88 1.53", "from_the_nearest_atom_with_the_most_spin_Å": 1.97, "neighbours": "2 Ge at 1.86 to 1.89 Å and 1 Tc at 1.97 Å", "spin_on_each_atom": {"HSE06": 0.091, "DD-PBE0": 0.091, "r²SCAN": 0.099, "PBEsol": 0.113}, "spin_in_its_sphere_in_HSE06": {"p": 0.043}, "isotropic_a_MHz": {"HSE06": 0.04, "DD-PBE0": 0.02, "r²SCAN": -2.97, "PBEsol": 0.64}, "core's_part_of_a_in_HSE06_MHz": 2.68, "axial_b_MHz": {"HSE06": -3.56, "DD-PBE0": -3.55, "r²SCAN": -3.65, "PBEsol": -4.05}, "principal_values_in_HSE06_MHz": [-7.08, 5.05, 2.13], "axis_of_b_in_HSE06": "0.71 -0.71 0.00", "quadrupole_coupling_eQVzz/h_MHz": {"HSE06": 6.78, "DD-PBE0": 6.77, "r²SCAN": 6.55, "PBEsol": 6.36}, "η_in_HSE06": 0.48}, {"nucleus": "¹⁷O", "count": 2, "place_Å": "-1.40 1.40 0.00", "from_the_nearest_atom_with_the_most_spin_Å": 1.98, "neighbours": "2 Ge at 1.86 Å and 1 Tc at 1.98 Å", "spin_on_each_atom": {"HSE06": 0.072, "DD-PBE0": 0.072, "r²SCAN": 0.078, "PBEsol": 0.086}, "spin_in_its_sphere_in_HSE06": {"s": -0.001, "p": 0.029}, "isotropic_a_MHz": {"HSE06": 1.83, "DD-PBE0": 1.8, "r²SCAN": -1.04, "PBEsol": 2.16}, "core's_part_of_a_in_HSE06_MHz": 1.91, "axial_b_MHz": {"HSE06": -2.47, "DD-PBE0": -2.47, "r²SCAN": -2.58, "PBEsol": -2.82}, "principal_values_in_HSE06_MHz": [5.15, 3.45, -3.12], "axis_of_b_in_HSE06": "0.71 0.71 0.00", "quadrupole_coupling_eQVzz/h_MHz": {"HSE06": 7.18, "DD-PBE0": 7.16, "r²SCAN": 6.95, "PBEsol": 6.82}, "η_in_HSE06": 0.14}, {"nucleus": "¹⁷O", "count": 4, "place_Å": "-1.36 1.36 2.88", "from_the_nearest_atom_with_the_most_spin_Å": 3.46, "neighbours": "3 Ge at 1.87 to 1.92 Å", "spin_on_each_atom": {"HSE06": 0.005, "DD-PBE0": 0.005, "r²SCAN": 0.005, "PBEsol": 0.007}, "spin_in_its_sphere_in_HSE06": {"s": 0.001, "p": 0.004}, "isotropic_a_MHz": {"HSE06": -1.81, "DD-PBE0": -1.81, "r²SCAN": -2.21, "PBEsol": -2.71}, "core's_part_of_a_in_HSE06_MHz": 0.18, "axial_b_MHz": {"HSE06": -0.3, "DD-PBE0": -0.3, "r²SCAN": -0.3, "PBEsol": -0.34}, "principal_values_in_HSE06_MHz": [-2.4, -1.6, -1.42], "axis_of_b_in_HSE06": "-0.56 0.56 0.61", "quadrupole_coupling_eQVzz/h_MHz": {"HSE06": 8.06, "DD-PBE0": 8.05, "r²SCAN": 7.89, "PBEsol": 7.85}, "η_in_HSE06": 0.06}, {"nucleus": "⁷³Ge", "count": 4, "place_Å": "2.21 2.21 1.45", "from_the_nearest_atom_with_the_most_spin_Å": 3.45, "neighbours": "6 O at 1.88 to 1.90 Å", "spin_on_each_atom": {"HSE06": 0.004, "DD-PBE0": 0.004, "r²SCAN": 0.004, "PBEsol": 0.005}, "spin_in_its_sphere_in_HSE06": {"s": 0.002, "p": 0.002, "d": 0.001}, "isotropic_a_MHz": {"HSE06": -2.04, "DD-PBE0": -2.04, "r²SCAN": -2.45, "PBEsol": -2.89}, "axial_b_MHz": {"HSE06": -0.13, "DD-PBE0": -0.13, "r²SCAN": -0.13, "PBEsol": -0.14}, "principal_values_in_HSE06_MHz": [-2.31, -1.91, -1.91], "axis_of_b_in_HSE06": "0.69 0.69 0.23", "quadrupole_coupling_eQVzz/h_MHz": {"HSE06": 15.8, "DD-PBE0": 15.8, "r²SCAN": 14.6, "PBEsol": 14.4}, "η_in_HSE06": 0.41}, {"nucleus": "⁷³Ge", "count": 4, "place_Å": "2.23 -2.22 1.45", "from_the_nearest_atom_with_the_most_spin_Å": 3.46, "neighbours": "6 O at 1.86 to 1.91 Å", "spin_on_each_atom": {"HSE06": 0.003, "DD-PBE0": 0.003, "r²SCAN": 0.004, "PBEsol": 0.004}, "spin_in_its_sphere_in_HSE06": {"s": 0.001, "p": 0.002, "d": 0.001}, "isotropic_a_MHz": {"HSE06": -1.65, "DD-PBE0": -1.65, "r²SCAN": -2.08, "PBEsol": -2.7}, "axial_b_MHz": {"HSE06": -0.14, "DD-PBE0": -0.14, "r²SCAN": -0.14, "PBEsol": -0.14}, "principal_values_in_HSE06_MHz": [-1.92, -1.52, -1.52], "axis_of_b_in_HSE06": "-0.58 0.58 -0.57", "quadrupole_coupling_eQVzz/h_MHz": {"HSE06": 20.2, "DD-PBE0": 20.3, "r²SCAN": 19.0, "PBEsol": 18.6}, "η_in_HSE06": 0.59}, {"nucleus": "¹⁷O", "count": 8, "place_Å": "3.56 -0.86 1.44", "from_the_nearest_atom_with_the_most_spin_Å": 3.93, "neighbours": "3 Ge at 1.88 to 1.91 Å", "spin_on_each_atom": {"HSE06": 0.002, "DD-PBE0": 0.002, "r²SCAN": 0.003, "PBEsol": 0.003}, "spin_in_its_sphere_in_HSE06": {"p": 0.002}, "isotropic_a_MHz": {"HSE06": -0.66, "DD-PBE0": -0.66, "r²SCAN": -0.81, "PBEsol": -0.95}, "core's_part_of_a_in_HSE06_MHz": 0.08, "axial_b_MHz": {"HSE06": -0.26, "DD-PBE0": -0.26, "r²SCAN": -0.27, "PBEsol": -0.3}, "principal_values_in_HSE06_MHz": [-1.17, -0.42, -0.39], "axis_of_b_in_HSE06": "0.94 -0.08 0.32", "quadrupole_coupling_eQVzz/h_MHz": {"HSE06": 8.0, "DD-PBE0": 7.98, "r²SCAN": 7.82, "PBEsol": 7.78}, "η_in_HSE06": 0.08}], "agreement_between_methods": {"about": "Each is against HSE06. The overlap is 1 − Σ|s − s′|/Σ(|s| + |s′|) over all atoms, and is 1 where their spins are the same. The counts and the mean are over the shells above that have a principal value of 5 MHz or more in HSE06, and the mean is of the changes' sizes, in the principal value whose axis lies nearest to that of HSE06's largest. DD-PBE0 has nearly HSE06's share of exact exchange in this host, so their agreement is little test.", "DD-PBE0": {"overlap_of_the_atoms'_spins": 1.0, "shells_with_the_same_sign_of_a": "4 of 4", "same_strongest_shell": true, "mean_change_in_the_largest_principal_value_percent": 1}, "r²SCAN": {"overlap_of_the_atoms'_spins": 0.98, "shells_with_the_same_sign_of_a": "2 of 4", "same_strongest_shell": true, "mean_change_in_the_largest_principal_value_percent": 30}, "PBEsol": {"overlap_of_the_atoms'_spins": 0.94, "shells_with_the_same_sign_of_a": "4 of 4", "same_strongest_shell": true, "mean_change_in_the_largest_principal_value_percent": 19}}, "host_crystal": {"space_group": "P4_2/mnm", "primitive_cell_Å": ["0.0000 0.0000 2.8701", "4.4116 0.0000 0.0000", "0.0000 4.4116 0.0000"], "supercell_matrix": [[3, 0, 2], [-3, 2, 0], [-3, 0, 2]], "nearest_image_Å": 12.3}, "run_times": ["a rough start in PBEsol or PBEsol+U, an HSE06 relaxation, and the couplings in HSE06 and then in the three other methods, in VASP (144 atoms): 4,241 s on 16 vCPUs (AMD EPYC)."]}